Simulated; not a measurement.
{"formula": "YHf4Ru5", "space_group": "P4/mmm", "property": "optical response and colour of a metal", "method": {"name": "r²SCAN", "program": "dft", "known_error": "In our tests on 21 metals, its reflectance near 633 nm missed the measured one by 4 percentage points in the median, but by 19 to 28 in copper, TiN and AuAl₂, and in an earlier test by 38 in VN."}, "notes": ["The spectrum is that of independent particles, without local fields or spin–orbit coupling. The free electrons' damping isn't calculated, but taken as 0.1 eV. The transitions between bands are smeared by 0.1 eV, and their lifetimes, which would smooth peaks and dips, are left out.", "A reflectance is a flat surface's at normal incidence, and the colour is that of its mirror reflection in daylight. They and ε are means over polarisations. The film is free-standing and has that mean ε, and the sunlight is AM1.5G. The sphere is far smaller than the wavelength, and a value for a range is a mean over photon energy. The dip is the lowest clear local minimum from 390 to 750 nm, and its place is only rough.", "The lowest plasmon is taken as the first energy at which ε₁ rises through zero with an ε₂ under 2, or under 5 if that zero is sharp. The strongest peak of energy loss can lie far higher. Over 8 eV ε₁ often grazes zero, so the plasmon can be many eV wide, and another zero could have counted. Its energy hasn't been tested against measurement."], "values": {"unscreened_plasma_energy_of_free_electrons_eV": 4.35, "least_unscreened_plasma_energy_over_polarisations_eV": 3.9, "polarisation_of_plasmon_and_onset": "across c", "lowest_plasmon_eV": 12.45, "interband_onset_eV": null, "reflectance_percent": {"450 nm": 43, "550 nm": 50, "633 nm": 55, "650 nm": 55}, "permittivity_at_633_nm": {"ε1": 3.0, "ε2": 24}, "dip_in_reflectance": {"wavelength_nm": 440, "reflectance_percent": 43}, "interband_ε2": {"0.5 eV": 24, "0.75 eV": 19, "1 eV": 20, "1.25 eV": 22, "1.5 eV": 25, "2 eV": 23, "3 eV": 16, "5 eV": 12}, "colour_CIELAB": {"L*": 76, "a*": 2, "b*": 7, "C*": 8}, "sunlight_absorbed_by_an_opaque_piece_percent": 47, "daylight_through_a_10_nm_film_percent": 24, "width_of_hyperbolic_range_eV": 0.0, "absorption_of_a_small_sphere_in_water_um2_per_um3": {"400 to 700 nm": 12, "700 to 1350 nm": 4.4}, "mean_interband_ε2_from_800_to_2500_nm": 21}, "structure": {"cell": {"a": 3.253, "c": 16.431}, "sites": [["Y", "1a", 0, 0, 0], ["Hf", "2g", 0, 0, 0.2039], ["Hf", "2g", 0, 0, 0.4015], ["Ru", "1d", 0.5, 0.5, 0.5], ["Ru", "2h", 0.5, 0.5, 0.1137], ["Ru", "2h", 0.5, 0.5, 0.306]], "relaxed_in": "r²SCAN", "starting_structure": "a calculated one from the Open Quantum Materials Database"}, "ground_state": {"method": "r²SCAN", "program": "dft", "energy_above_hull_meV_per_atom": 0, "magnetic_order": "none"}, "notes_on_the_results": {"notes": ["The free electrons' plasma energy is 4.35 eV (4.5 across c and 3.9 along c). The plasmon is given for light polarised across c, where the crystal conducts best. That polarisation's ε₁ first rises through zero at 0.89 eV, but with an ε₂ of 19 that is too damped to count as a plasmon. The lowest zero that is sharp, or has little loss, is the plasmon at 12.45 eV.", "Up to 8 eV, the mean ε₂ of the transitions between bands has local peaks of 28 at 1.7 eV, 21 at 4.0 eV and 12 at 6.5 eV. For light polarised across c, the ε₂ of the transitions between bands is already over 1 at 0.3 eV, the lowest energy that is looked at, so no onset is given. A clear window, in which it stays under 1 just above the plasmon, is looked for only where the plasmon lies under 5 eV.", "The absorption of a small sphere of it in water has no strong, clear peak between 0.5 and 5 eV, but rises to 43 μm² per μm³ by 5 eV. The sphere's plasmon needs ε₁ near −3.5 and a small ε₂.", "From 0.78 eV to 0.88 eV, ε₁ is negative for one polarisation and positive for another, and that is the widest of several such stretches. But to count as hyperbolic it has to be larger in size than ε₂ in both, and no such range is 0.05 eV wide. Within that stretch it comes nearest at 0.84 eV, where ε is −3.4 + 20i across c and 4.0 + 25i along c."]}, "run_times": {"this_property": ["r²SCAN single point with independent-particle optics (10 atoms, 507 k-points, 201 bands, k·p interpolation between the k-points): 2.4 min on 4 vCPUs (AMD EPYC)."]}}